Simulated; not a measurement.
{"formula": "K2NiF5", "space_group": "P4/mmm", "property": "relaxed structure and formation energy", "method": {"name": "r²SCAN+U (U = 2.4 eV on Ni)", "program": "dft", "known_error": "On oxides and halides with a U in our tests, it missed measured formation enthalpies by 0.03 eV per atom and volumes by 1% on average. Its competing phases and elements may have used any of our builds. Put on one zero, their energies agreed within 0.13 meV per atom in nine of ten, but about one magnetic run in fifty ended in another state."}, "notes": ["A learned potential took the relaxation's first steps, and DFT finished it. No distortion of lower symmetry was looked for, except any that an order of spins or orbitals brings, so the crystal may be unstable against one.", "The hull is built from a list of measured and predicted phases of these elements, in the same method. Most of those were relaxed by a learned potential and then loosely by DFT, which in a few left the potential's cell as it was.", "The energies of the metals with a U, and of O₂, F₂ and Cl₂, each have a shift that is fitted to measured formation enthalpies.", "In our tests on fluorides of Cr and Co, the method favoured the metal's higher valence by about 0.2 eV per metal atom, which bears on the energy above the hull.", "A label such as F1 counts that element's sites, in the structure's order.", "The formation energy is relative to bcc K, Ni's fitted energy and F₂'s fitted energy.", "Its gap is called direct or indirect in the zone of the magnetic cell, which is twice as large as the crystal's primitive cell and folds its bands.", "In our tests on five chlorides and bromides, the gap in r²SCAN with a U was up to 1.5 eV too narrow. We have tested no fluoride, whose gap may be several eV too narrow.", "r²SCAN+U can choose the wrong magnetic order, or give one to a crystal that really has none."], "caution": "Some of these results are doubtful; see the notes after them.", "values": {"formation_energy_eV_per_atom": -2.569, "energy_above_hull_meV_per_atom": 1, "band_gap_eV": 1.88, "gap_is_direct": false, "least_direct_gap_eV": 1.9, "density_g_per_cm3": 3.0, "volume_Å3_per_atom": 16.07, "magnetic_order": "antiferromagnetic", "kind_of_order_is_decided_in_this_method": true, "net_moment_μB_per_formula_unit": 0.0, "dimensions_of_bonding": 3, "is_polar": false, "nearest_neighbours_Å": {"Ni–F": 1.81, "K–F": 2.83}, "neighbours": {"K": "10 F (8 at 2.83 and 2 at 2.86 Å)", "Ni": "6 F (4 at 1.81 and 2 at 1.97 Å) [NiF₆ octahedron]", "F1": "2 Ni at 1.97 Å (180° apart) and 4 K at 2.86 Å", "F2": "1 Ni at 1.81 Å and 4 K at 2.83 Å"}, "shortest_distances_of_other_pairs_Å": {"K–Ni": 3.47, "K–K": 3.94, "Ni–Ni": 3.94}, "lowest_mixture_of_other_formulas": [{"formula": "K2NiF6", "space_group": "Fm-3m", "share_of_atoms": 0.562, "formation_energy_eV_per_atom": -2.417, "structure_is_from": "the Materials Project"}, {"formula": "K2NiF4", "space_group": "I4/mmm", "share_of_atoms": 0.438, "formation_energy_eV_per_atom": -2.765, "structure_is_from": "the Materials Project"}], "energy_above_that_mixture_meV_per_atom": 1}, "structure": {"cell": {"a": 5.714, "c": 3.937}, "sites": [["K", "2e", 0, 0.5, 0.5], ["Ni", "1a", 0, 0, 0], ["F", "1b", 0, 0, 0.5], ["F", "4j", 0.2246, 0.2246, 0]], "relaxed_in": "r²SCAN+U (U = 2.4 eV on Ni)", "before_relaxation": {"source": "a calculated one, made by putting other elements into a structure from the Materials Project or the Crystallography Open Database and relaxing it with the learned potential PET-OMat", "space_group": "P4/mmm", "cell": {"a": 5.844, "c": 3.994}, "sites": [["K", "2e", 0, 0.5, 0.5], ["Ni", "1a", 0, 0, 0], ["F", "1b", 0, 0, 0.5], ["F", "4j", 0.2225, 0.2225, 0]]}}, "notes_on_the_results": {"notes": ["Through its 6 F, Ni shares corners with 2 Ni (Ni–F–Ni 180°). That count leaves out K.", "Another structure of this formula, one built by analogy with a form of K₂FeF₅, in space group C2/m, lies 28 meV per atom above the crystal.", "The relaxed crystal is itself among the listed phases, one from our own calculations.", "Occupations of the d shells' natural orbitals, out of 1 for each spin, with U = 2.4 eV on Ni: Ni, majority 1.00 × 3, 0.99, 0.48 and minority 1.00 × 3, 0.32, 0.20.", "The electrons with a U may settle in several states, and this is the lowest that a search found in this cell."]}, "run_times": {"relaxation_and_ground_state": ["r²SCAN+U single point, 17 runs: from 5 s (8 atoms, 90 k-points, light settings) to 34 s (8 atoms, 384 k-points, spin-polarised) on 4 vCPUs, summing to 3.7 min.", "r²SCAN+U single point (16 atoms, 192 k-points, spin-polarised): 11 s on 16 vCPUs (AMD EPYC).", "r²SCAN+U search for the lowest filling of the orbitals, 3 runs (16 k-points, spin-polarised, light settings): from 11 s (16 atoms) to 28 s (8 atoms) on 4 vCPUs, summing to 62 s.", "r²SCAN+U relaxation, 2 runs (spin-polarised): 19 s (16 atoms, 32 k-points, 5 steps) and 28 s (8 atoms, 128 k-points, 6 steps) on 4 vCPUs (Intel Xeon).", "r²SCAN+U single point with band energies, 3 runs (16 atoms, 192 k-points, spin-polarised): from 7 s (bands at 11 k-points) to 15 s (bands at 37 k-points) on 16 vCPUs (AMD EPYC), summing to 32 s.", "Together these used 33 vCPU-minutes."]}}